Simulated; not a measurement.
{"formula": "K2PbThS4", "space_group": "P2/m", "property": "Bader charges", "method": {"name": "r²SCAN+rVV10, with Bader's analysis of the density", "program": "our DFT code", "known_error": "In our tests on over 100 crystals, our DFT code's and VASP's mean charges of an element differed by 0.01 e in the median, and by about 0.3 e at most, in perchlorates, where our DFT code's match a calculation with all the electrons."}, "notes": ["Sites are numbered by element in the order of the structure's list, and are given only where an element's atoms differ by 0.05 e or more.", "A Bader charge is not an oxidation state: in a salt it's usually smaller, and in an alloy it also counts how the atoms share the space.", "Our own script averages the atoms' charges, and gives any maximum of the density on a bond between two like atoms of a non-metal or metalloid to those atoms.", "The values leave out spin–orbit coupling.", "The remaining notes are on the crystal's structure and ground state.", "The gap in r²SCAN+rVV10 is typically 20 to 30% too narrow, by our tests."], "values": {"mean_charges_e": {"K": 0.81, "Pb": 1.06, "Th": 2.35, "S": -1.26}, "charges_of_unlike_sites_e": {"S1": -1.23, "S2": -1.28}, "mean_basin_volumes_Å3": {"K": 21.3, "Pb": 25.0, "Th": 21.3, "S": 34.0}}, "structure": {"cell": {"a": 7.36, "b": 4.226, "c": 7.616, "beta": 108.26}, "sites": [["K", "1a", 0, 0, 0], ["K", "1e", 0.5, 0.5, 0], ["Pb", "1f", 0, 0.5, 0.5], ["Th", "1g", 0.5, 0, 0.5], ["S", "2m", 0.2592, 0, 0.714], ["S", "2n", 0.2786, 0.5, 0.2896]], "relaxed_in": "r²SCAN+rVV10", "starting_structure": "a calculated one from the Alexandria database"}, "ground_state": {"method": "r²SCAN+rVV10", "program": "our DFT code", "energy_above_hull_meV_per_atom": 4, "magnetic_order": "none"}, "run_times": {"this_property": ["Our DFT code, r²SCAN+rVV10 single point with Bader charges (8 atoms, 168 k-points): 27 s on 4 vCPUs (Intel Xeon)."]}}